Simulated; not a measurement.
{"formula": "SrAl2(PO4)2F2", "space_group": "P2_12_12_1", "property": "relaxed structure and formation energy", "method": {"name": "r²SCAN", "program": "dft", "known_error": "On oxides and halides in our tests, it missed measured formation enthalpies by 0.07 eV per atom and volumes by 1% on average. Its competing phases and elements may have used any of our builds. Put on one zero, their energies agreed within 0.13 meV per atom in nine of ten, but about one magnetic run in fifty ended in another state."}, "notes": ["A learned potential took the relaxation's first steps, and DFT finished it. No distortion of lower symmetry was looked for, except any that an order of spins or orbitals brings, so the crystal may be unstable against one.", "The hull is built from a list of measured and predicted phases of these elements, in the same method. Most of those were relaxed by a learned potential and then loosely by DFT, which in a few left the potential's cell as it was.", "A label such as Al1 counts that element's sites, in the structure's order.", "Our list of phases has no other structure of this formula, so none was compared.", "The gap in r²SCAN is typically 20 to 30% too narrow, by our tests."], "structure": {"cell": {"a": 4.668, "b": 12.029, "c": 12.206}, "sites": [["Sr", "4a", 0.2473, 0.0042, 0.2633], ["Al", "4a", 0.0054, 0.1439, 0.5021], ["Al", "4a", 0.2475, 0.2499, 0.1067], ["P", "4a", 0.0278, 0.5345, 0.4993], ["P", "4a", 0.2459, 0.2599, 0.7165], ["O", "4a", 0.0118, 0.8058, 0.7188], ["O", "4a", 0.0324, 0.7936, 0.2933], ["O", "4a", 0.092, 0.1055, 0.0948], ["O", "4a", 0.0983, 0.6045, 0.6026], ["O", "4a", 0.1305, 0.6424, 0.1494], ["O", "4a", 0.1506, 0.1618, 0.644], ["O", "4a", 0.2003, 0.9518, 0.9593], ["O", "4a", 0.214, 0.5262, 0.9528], ["F", "4a", 0.0165, 0.2919, 0.9937], ["F", "4a", 0.2145, 0.2632, 0.4614]], "relaxed_in": "r²SCAN", "before_relaxation": {"source": "a measured one from the Crystallography Open Database", "space_group": "P2_12_12_1", "cell": {"a": 4.666, "b": 12.026, "c": 12.199}, "sites": [["Sr", "4a", 0.2488, 0.0043, 0.2634], ["Al", "4a", 0.0047, 0.1439, 0.5027], ["Al", "4a", 0.2473, 0.2501, 0.1064], ["P", "4a", 0.0269, 0.5342, 0.499], ["P", "4a", 0.2455, 0.2597, 0.7168], ["O", "4a", 0.0114, 0.8047, 0.7179], ["O", "4a", 0.0322, 0.794, 0.2938], ["O", "4a", 0.0937, 0.1054, 0.0955], ["O", "4a", 0.101, 0.6043, 0.6021], ["O", "4a", 0.1318, 0.6423, 0.1493], ["O", "4a", 0.1501, 0.1613, 0.6444], ["O", "4a", 0.2033, 0.9522, 0.9597], ["O", "4a", 0.2151, 0.5273, 0.9523], ["F", "4a", 0.0144, 0.2917, 0.9941], ["F", "4a", 0.216, 0.2622, 0.4614]]}}, "values": {"formation_energy_eV_per_atom": -3.171, "energy_above_hull_meV_per_atom": 0, "cohesive_energy_eV_per_atom": 5.85, "band_gap_eV": 6.32, "gap_is_direct": false, "least_direct_gap_eV": 6.34, "density_g_per_cm3": 3.58, "volume_Å3_per_atom": 11.42, "magnetic_order": "none", "dimensions_of_bonding": 3, "is_polar": false, "nearest_neighbours_Å": {"P–O": 1.52, "Al–F": 1.81, "Sr–O": 2.46}, "neighbours": {"Sr": "7 O at 2.46 to 2.75 Å [2 more O at 3.44 to 3.51 Å]", "Al1 and Al2": "2 F at 1.81 to 1.83 Å and 4 O at 1.83 to 1.96 Å [AlF₂O₄ octahedron, angles 86 to 97°]", "P1 and P2": "4 O at 1.52 to 1.55 Å", "O1, O2, O3, O4, O5, O6 and O7": "1 P at 1.54 to 1.55 Å, 1 Al at 1.86 to 1.96 Å (P–O–Al 127 to 145°) and 1 Sr at 2.46 to 2.75 Å", "O8": "1 P at 1.52 Å and 1 Al at 1.83 Å (P–O–Al 135°)", "F1 and F2": "2 Al at 1.81 to 1.83 Å (146 to 147° apart)"}, "shortest_distances_of_other_pairs_Å": {"Al–Al": 3.46, "Sr–Al": 3.52}, "lowest_mixture_of_other_formulas": [{"formula": "AlPO4", "space_group": "P3_221", "share_of_atoms": 0.65, "formation_energy_eV_per_atom": -2.86, "structure_is_from": "the Materials Project"}, {"formula": "SrAlF5", "space_group": "P2_1/c", "share_of_atoms": 0.175, "formation_energy_eV_per_atom": -4.056, "structure_is_from": "the Materials Project"}, {"formula": "Sr5(PO4)3F", "space_group": "P6_3/m", "share_of_atoms": 0.175, "formation_energy_eV_per_atom": -3.262, "structure_is_from": "the Materials Project"}], "energy_above_that_mixture_meV_per_atom": -31}, "measured": ["Measured at an unlisted temperature: a = 4.666 Å, b = 12.026 Å and c = 12.199 Å (European Journal of Solid State and Inorganic Chemistry, 1998; COD 1000488). The relaxed volume is 0.1% larger. In the measured cell, the relaxed fractional coordinates put every atom within 0.02 Å of its measured place.", "Measured on SrAl2(PO4)2F2 (orthorhombic): density 3.59 g/cm³ (calculated from X-ray cell).", "Measured: volume 11.41 Å³/atom (diffraction)."], "notes_on_the_results": {"notes": ["Through its 7 O, Sr shares edges with 2 Al and 2 P, and corners with 3 Al and 3 P. Through its 4 O and 2 F, Al1 shares an edge with 1 Sr, and corners with 1 Sr, 2 Al (Al–F–Al 146°) and 4 P. Through its 4 O and 2 F, Al2 shares an edge with 1 Sr, and corners with 2 Sr, 2 Al (Al–F–Al 147°) and 4 P. Through its 4 O, P1 shares an edge with 1 Sr, and corners with 1 Sr and 4 Al. Through its 4 O, P2 shares an edge with 1 Sr, and corners with 2 Sr and 4 Al.", "The formation energy is relative to fcc Sr (ferromagnetic in r²SCAN, unlike the real metal; the moments lower that metal by about 8 meV per Sr atom), fcc Al, black P (measured enthalpies usually start from red P or else from white P, which lies higher), O₂ molecules and F₂ molecules.", "The relaxed crystal is itself among the listed phases, one from the Materials Project, and the Materials Project or the COD lists a sample in its space group.", "No moments survive from a start with parallel spins.", "The band gap is indirect, from the zone-boundary point k = (0, 0.5, 0) to Γ. At their nearest, the two edges' k-points lie 0.26 Å⁻¹ apart. The least direct gap lies at Γ. Here k is in the reciprocal axes of the conventional cell."]}, "run_times": {"relaxation_and_ground_state": ["The learned potential PET-MAD, first guess at the structure, which DFT may not use (60 atoms): 15 s on 4 vCPUs (AMD EPYC).", "r²SCAN single point, 2 runs (60 atoms): 25 s (12 k-points, spin-polarised) and 29 s (72 k-points) on 16 vCPUs (AMD EPYC).", "r²SCAN relaxation (60 atoms, 12 k-points, 4 steps): 17 s on 16 vCPUs (AMD EPYC).", "r²SCAN single point with band energies, 2 runs (60 atoms, 12 k-points): 27 s (bands at 15 k-points) and 40 s (bands at 46 k-points) on 16 vCPUs (AMD EPYC).", "Together these used 38 vCPU-minutes."]}}